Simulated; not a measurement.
{"formula": "La2AgAl3", "space_group": "P6_3/mmc", "property": "electric field gradients and quadrupole couplings", "method": {"name": "r²SCAN", "program": "dft", "known_error": "In our tests on 74 crystals, 83 quadrupole couplings of various elements lay typically 10% from the measured ones, and within 25% four times in five, though small ones can be far off."}, "notes": ["The gradients are for atoms at rest. Vzz is the tensor's principal value of largest size. A coupling is the size of eQVzz/h, for the isotope's tabulated quadrupole moment Q (Stone, IAEA, INDC(NDS)-0833, 2021)."], "caution": "Some of these results are doubtful; see the notes after them.", "structure": {"cell": {"a": 5.849, "c": 9.058}, "sites": [["La", "4f", "1/3", "2/3", 0.0795], ["Ag", "2a", 0, 0, 0], ["Al", "6h", 0.8314, 0.6628, 0.25]], "relaxed_in": "r²SCAN", "starting_structure": "a calculated one from the Alexandria database"}, "values": {"sites": {"La": {"Vzz_1e21_V_per_m2": 15.7, "asymmetry": 0.0, "isotope": "139La", "quadrupole_coupling_size_MHz": 78.1, "highest_NQR_line_MHz": 16.7}, "Ag": {"Vzz_1e21_V_per_m2": -0.16, "asymmetry": 0.0}, "Al": {"Vzz_1e21_V_per_m2": 1.76, "asymmetry": 0.08, "Vzz_axis": "at right angles to c", "isotope": "27Al", "quadrupole_coupling_size_MHz": 6.25, "highest_NQR_line_MHz": 1.87}}}, "ground_state": {"method": "r²SCAN", "program": "dft", "energy_above_hull_meV_per_atom": 11, "magnetic_order": "none"}, "notes_on_the_results": {"notes": ["Among the atoms of Al, Vzz lies along 3 different directions.", "By Löwdin's projections, Al's p orbital along the axis of Vzz holds 0.66 electrons, and the two across it 0.81 each on average. These counts move charge from anions to cations, so they compare only between sites with like neighbours, and to about 0.03 electron. In our tests an imbalance of under 0.2 electron followed the gradient poorly.", "At La and Ag, a coarser mesh of k-points may change the gradient by up to a quarter, or by 0.04 × 10²¹ V/m² where it is small."]}, "run_times": {"this_property": ["r²SCAN single point with electric field gradients (12 atoms, 847 k-points): 8 s on 16 vCPUs (AMD EPYC).", "r²SCAN single point with electric field gradients (12 atoms, 486 k-points): 21 s on 4 vCPUs (AMD EPYC).", "r²SCAN single point (12 atoms, 486 k-points): 26 s on 4 vCPUs (AMD EPYC).", "Together these used 5.3 vCPU-minutes."]}}